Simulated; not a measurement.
{"formula": "Ni2FeV3(PO4)6", "space_group": "P1", "property": "magnetic ground state among collinear orders", "method": {"name": "r²SCAN+U (U = 2.4 eV on Ni, 2.5 eV on Fe and 1 eV on V)", "program": "dft", "known_error": "On oxides and halides with a U in our tests, it told rightly whether a magnet has a net moment or is an antiferromagnet in 158 of 184, missed measured ordered moments by 0.3 μB on average, and gave an order to 10 of 11 that really have none. Its competing phases and elements may have used any of our builds. Put on one zero, their energies agreed within 0.13 meV per atom in nine of ten, but about one magnetic run in fifty ended in another state."}, "notes": ["The moments are spins alone, and a site's is that within a sphere whose radius is about 0.4 of its atom's shortest bond.", "A label such as Ni1 counts that element's sites, in the structure's order.", "In our tests on oxides, the gap in r²SCAN with a U missed measured ones by 0.5 eV on average, and was about as often too wide as too narrow.", "With a U, an order of the d orbitals can distort a crystal far more than it really does."], "caution": "Some of these results are doubtful; see the notes after them.", "values": {"magnetic_order": "antiferromagnetic", "kind_of_order_is_decided_in_this_method": false, "net_moment_μB_per_formula_unit": 0.0, "site_moments_μB": {"Ni1": [1.76, -1.76], "Ni2": [1.77, -1.77], "Fe": [4.01, -4.01], "V1": [0.82, -0.82], "V2": [0.8, -0.8], "V3": [1.49, -1.49], "O24": [0.08, -0.08], "O9": [0.08, -0.08], "O5": [0.08, -0.08], "O22": [0.08, -0.08], "O2": [0.07, -0.07], "O7": [0.07, -0.07]}, "list_of_orders": [{"order": "spins opposed in all of the Ni1–V3 pairs at 2.86 Å, none of the Fe–Ni1 pairs at 2.88 Å, all of the Fe–V1 pairs at 4.34 Å, none of the V2–V3 pairs at 4.39 Å, all of the Fe–V1 pairs at 5.47 Å and all at 5.50 Å", "energy_meV_per_magnetic_atom": -1.7}, {"order": "Fe opposed to Ni and V (spins opposed in none of the Ni1–V3 pairs at 2.86 Å, all of the Fe–Ni1 pairs at 2.88 Å, all of the Fe–V1 pairs at 4.34 Å, none of the V2–V3 pairs at 4.39 Å, all of the Fe–V1 pairs at 5.47 Å and all at 5.50 Å)", "energy_meV_per_magnetic_atom": -1.6}, {"order": "spins opposed in none of the Ni1–V3 pairs at 2.86 Å, none of the Fe–Ni1 pairs at 2.88 Å, all of the Fe–V1 pairs at 4.34 Å, none of the V2–V3 pairs at 4.39 Å, half of the Fe–V1 pairs at 5.47 Å and all at 5.50 Å", "energy_meV_per_magnetic_atom": -1.6}, {"order": "the ground state's order (spins opposed in none of the Ni1–V3 pairs at 2.86 Å, none of the Fe–Ni1 pairs at 2.88 Å, all of the Fe–V1 pairs at 4.34 Å, all of the V2–V3 pairs at 4.39 Å, half of the Fe–V1 pairs at 5.47 Å and none at 5.50 Å)", "energy_meV_per_magnetic_atom": -1.0}, {"order": "parallel spins", "energy_meV_per_magnetic_atom": 0}, {"order": "Ni and Fe opposed to V (spins opposed in all of the Ni1–V3 pairs at 2.86 Å, none of the Fe–Ni1 pairs at 2.88 Å, all of the Fe–V1 pairs at 4.34 Å, none of the V2–V3 pairs at 4.39 Å, all of the Fe–V1 pairs at 5.47 Å and all at 5.50 Å)", "energy_meV_per_magnetic_atom": 0.4}, {"order": "Fe and V opposed to Ni (spins opposed in all of the Ni1–V3 pairs at 2.86 Å, all of the Fe–Ni1 pairs at 2.88 Å, none of the Fe–V1 pairs at 4.34 Å, none of the V2–V3 pairs at 4.39 Å, none of the Fe–V1 pairs at 5.47 Å and none at 5.50 Å)", "energy_meV_per_magnetic_atom": 1.4}]}, "structure": {"cell": {"a": 8.345, "b": 8.359, "c": 8.379, "alpha": 61.15, "beta": 61.3, "gamma": 61.3}, "sites": [["Ni", "1a", 0, 0, 0], ["Ni", "1a", 0.4999, 0.4993, 0.4985], ["Fe", "1a", 0.1422, 0.1422, 0.1419], ["V", "1a", 0.3568, 0.3562, 0.355], ["V", "1a", 0.644, 0.6434, 0.6413], ["V", "1a", 0.8574, 0.8605, 0.8593], ["P", "1a", 0.0438, 0.7489, 0.4542], ["P", "1a", 0.2503, 0.5436, 0.9539], ["P", "1a", 0.4552, 0.0433, 0.7488], ["P", "1a", 0.544, 0.9555, 0.2502], ["P", "1a", 0.7496, 0.4559, 0.0422], ["P", "1a", 0.9549, 0.2499, 0.5424], ["O", "1a", 0.0076, 0.8101, 0.6126], ["O", "1a", 0.0518, 0.9068, 0.2567], ["O", "1a", 0.0924, 0.7417, 0.9451], ["O", "1a", 0.1159, 0.3222, 0.4947], ["O", "1a", 0.1848, 0.387, 0.9891], ["O", "1a", 0.2438, 0.5857, 0.4344], ["O", "1a", 0.2579, 0.0513, 0.9062], ["O", "1a", 0.3225, 0.4947, 0.115], ["O", "1a", 0.3872, 0.9917, 0.1842], ["O", "1a", 0.4136, 0.5616, 0.7553], ["O", "1a", 0.4384, 0.2426, 0.5853], ["O", "1a", 0.4949, 0.1164, 0.3231], ["O", "1a", 0.5043, 0.8832, 0.6751], ["O", "1a", 0.5604, 0.7563, 0.4135], ["O", "1a", 0.5864, 0.4371, 0.2416], ["O", "1a", 0.6123, 0.0076, 0.8146], ["O", "1a", 0.6759, 0.5046, 0.8821], ["O", "1a", 0.7422, 0.9467, 0.0942], ["O", "1a", 0.7556, 0.4124, 0.5606], ["O", "1a", 0.8124, 0.6141, 0.0084], ["O", "1a", 0.8829, 0.675, 0.5013], ["O", "1a", 0.9071, 0.2582, 0.0509], ["O", "1a", 0.9458, 0.0917, 0.7408], ["O", "1a", 0.9906, 0.1843, 0.3863]], "relaxed_in": "r²SCAN+U (U = 2.4 eV on Ni, 2.5 eV on Fe and 1 eV on V)", "starting_structure": "a calculated one from the Materials Project"}, "ground_state": {"method": "r²SCAN+U", "program": "dft", "energy_above_hull_meV_per_atom": 17}, "notes_on_the_results": {"notes": ["By their coarse meshes of k-points, the list's energies can be several meV off.", "The crystal's structure is within 0.1 Å of space group R3.", "The crystal's relaxation began in space group R3 with 36 atoms in the primitive cell, and didn't keep that symmetry.", "The magnetic order is undecided, since the lowest states are too close to rank with confidence. One of them has a net moment of 1.0 μB per formula unit, and the values are for another. Spins are parallel out to 2.91 Å, and opposed in all of the Fe–V1 pairs at 4.34 Å and in all of the V2–V3 pairs at 4.39 Å. The spins form (101) layers 1.7 to 2.6 Å apart, three up and three down.", "This is the lowest state found from 72 collinear starts. The list's distances and energies, per Ni or Fe or V atom, are from rougher runs with fewer k-points, on the structure relaxed from parallel spins. With the two compared states relaxed and with the full k-points, this state lies 1.4 meV per Ni or Fe or V atom below parallel spins. The order that is lowest in the list has no final run to set against this one, so the pattern of the opposed spins is in doubt. In the rougher runs, an opposed order at +2.0 meV per Ni or Fe or V atom has a gap in r²SCAN+U that is 0.12 eV narrower than parallel spins'. The list leaves out further states, from −1.4 up.", "The electrons with a U may settle in several states, and this is the lowest that a search found in this cell. The orbitals with a U have less symmetry than the starting structure, and the atoms were free to follow. A run that starts from free atoms' orbitals, with high parallel spins, ends instead in a metal. That lies 3 meV per atom above the lowest state that a search of the orbitals finds, with both on a starting guess that a learned potential had relaxed and DFT hadn't."]}}